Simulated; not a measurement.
{"formula": "Ag2ZnAuF6", "space_group": "P-1", "property": "refractive index and optical absorption", "method": {"name": "r²SCAN by independent particles, moved to HSE06's gap, without excitons, local fields, phonons or spin–orbit coupling", "program": "dft", "known_error": "We have no test on magnets, and in our tests on 54 other crystals with direct gaps over 1.2 eV, it missed the refractive index measured below the gap by 3% on average."}, "notes": ["Spin–orbit coupling, which is left out, narrows the band gap by an estimated 0.06 eV, and may move the onsets by as much.", "The onsets share the error of HSE06's gap. We have no test on such magnets, and in our tests on 44 magnetic insulators of 3d metals HSE06 missed the measured gap by 0.7 eV on average.", "The remaining notes are on the crystal's structure and ground state.", "r²SCAN can choose the wrong magnetic order, or give one to a crystal that really has none."], "caution": "Some of these results are doubtful; see the notes after them.", "structure": {"cell": {"a": 5.18, "b": 5.426, "c": 5.809, "alpha": 62.75, "beta": 71.72, "gamma": 88.35}, "sites": [["Ag", "2i", 0.2959, 0.7001, 0.523], ["Zn", "1a", 0, 0, 0], ["Au", "1e", 0.5, 0.5, 0], ["F", "2i", 0.1063, 0.6012, 0.1896], ["F", "2i", 0.2664, 0.0888, 0.6436], ["F", "2i", 0.2835, 0.1303, 0.1119]], "relaxed_in": "r²SCAN", "starting_structure": "a calculated one from the Alexandria database"}, "values": {"refractive_index_at_long_wavelengths": 1.9, "electronic_permittivity": 3.6, "refractive_index_at_589_nm": 2.04, "refractive_index_at_589_nm_by_polarisation": {"at 20° from c": 1.91, "at 9° from b": 2.03, "nearly perpendicular to the bc plane": 2.19}, "birefringence_at_long_wavelengths": 0.14, "birefringence_at_589_nm": 0.283, "abbe_number": null, "onset_of_direct_absorption_at_1_per_μm_eV": 2.43, "onset_above_band_gap_eV": 0.22, "onset_of_direct_absorption_at_10_per_μm_eV": 2.51, "direct_absorption_at_589_nm_per_μm": 0, "efficiency_of_an_ideal_solar_cell_0.5_μm_thick_by_direct_absorption_percent": 12.5}, "ground_state": {"method": "r²SCAN", "program": "dft", "energy_above_hull_meV_per_atom": 80, "magnetic_order": "antiferromagnetic"}, "notes_on_the_results": {"notes": ["Every transition is moved up by 1.39 eV, which makes the least direct gap 2.41 eV, as in HSE06. The band gap in HSE06 is 2.22 eV, and without phonons nothing is absorbed between the two.", "The transition across r²SCAN's least direct gap is weak: its Kane energy 2|p|²/m is 0.03 eV, as a mean over polarisations. No transition at that point up to 3.0 eV higher has a mean Kane energy of 1 eV. But absorption is strong just above that gap, so the transition across the least direct gap doesn't describe the edge.", "The polarisations' onsets lie close together: their spread, from where one reaches 1 per μm to where all do, is 0.07 eV.", "Up to 9 eV, the mean ε₂, smoothed by 0.1 eV, has peaks of 1.5 at 2.6 eV, 1.3 at 3.4 eV and 2.6 at 6.5 eV.", "The mean index rises by 0.1551 from 656 to 486 nm, for an Abbe number of 6.7, which doesn't count, since the crystal absorbs at or near those wavelengths.", "Sunlight (AM1.5G) offers 10.3 mA/cm² above the band gap of 2.22 eV, of which a film 500 nm thick on a mirror, with no reflection at its front, absorbs 7.1 by direct transitions. With only the radiative loss of a perfect absorber with that gap, a film's efficiency would be 12.5%. That is as uncertain as the absorption near the edge.", "The shift exceeds the gap that it corrects, so the strength of the absorption near the edge is uncertain. Where that absorption is strong, the index is uncertain too, even at long wavelengths. In a magnet one shift for all transitions is crude, and those within an ion's own shell, which colour many such crystals, are missing. If p, d or f levels of Au form a band edge, spin–orbit coupling mixes them, which can brighten a weak or forbidden transition, though not one that parity forbids.", "The remaining notes are on the crystal's structure and ground state.", "Without a U, the gap in r²SCAN of a compound with moments on an open d shell can be several times too narrow."]}, "run_times": {"this_property": ["HSE06 single point with band energies (20 atoms, 32 k-points, bands at 7 k-points, spin-polarised): 80 s on 16 vCPUs (AMD EPYC).", "r²SCAN single point with independent-particle optics (20 atoms, 168 k-points, 171 bands, k·p interpolation between the k-points, spin-polarised): 89 s on 16 vCPUs (AMD EPYC).", "r²SCAN single point with independent-particle optics (20 atoms, 168 k-points, 1 k-point for the optics, 26 empty bands, spin-polarised): 1.9 min on 16 vCPUs (AMD EPYC).", "Together these used 76 vCPU-minutes."]}}